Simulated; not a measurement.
{"title": "The residual resistivity of RuAl (CsCl type) with a long-range order of 0.75", "composition, at.%": {"Ru": 50.0, "Al": 50.0}, "the perfect crystal": "RuAl (CsCl type), Pm-3m (221)", "series": ["The residual resistivity of RuAl (CsCl type) as it loses its order", "The residual resistivity of aluminides with a long-range order of about 0.75"], "method": "The Kubo–Greenwood formula, summed by our own script on the levels and velocities of plane-wave PAW DFT in VASP 6.6.1, in PBEsol, r²SCAN and LDA, all on structures that PBEsol relaxed at 400 eV on 2×2×2 k-points. Each method has one self-consistent run on each cell, on 8 other inequivalent k-points, at 400 eV, with a Gaussian smearing of 0.1 eV and the PBE PAW datasets Al and Ru. The moments are collinear and began parallel, but were free to turn over, and no other magnetic order was tried. Each spin's resistivity is fitted alone, and the two are combined in parallel, as if no spin flipped. PBEsol comes first, since r²SCAN tends to overestimate metals' moments. Since weak moments are easily lost, each run's charge first settled without spin, and moments of 1.2 μB on each Ru then had 20 steps of plain mixing, before Pulay's. The last relaxations began in the same way. The perfect crystal was run without spin. A periodic cell conducts perfectly by itself, so each one's conductivity, as a mean over directions, was summed with an added scattering rate η of 0.1 to 0.5 eV (a Lorentzian's half width), and fitted to 1/(ρ + aη) + cη. The result is the cells' mean ρ, and the extrapolation is our own. The atoms are at rest, so it leaves out phonons, as well as grain boundaries, surfaces, spin–orbit coupling and localisation beyond the cell.", "structures found by": "Three supercells of different shapes each had 106 Ru and 106 Al sites. In each, 13 random atoms of each element swapped places. The long-range order is 1 less the shares of each element's sites that hold the other, so that 0 is random. Each cell was shaken and relaxed on the learned potential PET-MAD, and PBEsol then relaxed its atoms and its cell. PBEsol relaxed it again with spin, both from there and from the unrelaxed sites, and the lower end was kept. The disorder is frozen in, and wasn't annealed. We didn't calculate whether the crystal would hold so much, or would hold it in this form, so a real film may instead have other defects, clusters or a second phase.", "our tests": "We compared about 680 of our results with about 3 defects for each 100 sites, in PBEsol, with the dilute limit by another method and program, which they needn't match exactly. In hosts with ample carriers, about 530 defects with no spin gave a median of 0.99 times that limit, with four fifths between 0.78 and 1.22 times, and all between 0.3 and 2.5. Another 70 weak scatterers, whose limit is under 5 µΩ·cm, gave 0.8 to 2.3 times, and 34 that were run with spin 0.2 to 1.9. In semimetals and other hosts with few carriers, 46 gave 0.1 to 3.3 times. That leaves out the cases that we call unresolved and ten whose guests lay in another place, and no larger amount was compared. The functionals share these errors, so their spread is no bound on them.", "lab check": "This method narrowly passed its lab check on crystals. r²SCAN (or PBEsol, for three with moments) was off by a factor of 1.32 on average, where our limit for passing is 1.35, against the measured residual resistivities of 21 crystals with 2 to 26% of vacancies or solutes. It gave 0.6 to 1.3 times the measured value, but 3.5 times for one nitride whose perfect crystal is unstable. It put in the right order all ten pairs that differ only in amount, and whose measured values differ by over 20%. None had interstitials or exchanged atoms, and none was of NiAl, TiN, Ru, Mo, Rh or Ir.", "doubts": ["Its moments began parallel, and its electrons' spins never flip. Unaligned moments or spin–orbit coupling could raise the value. r²SCAN tends to overestimate metals' moments."], "results": {"PBEsol": {"the residual resistivity, in µΩ·cm": 163, "the same from each cell alone, µΩ·cm": [170, 168, 150], "the same from η of 0.2 to 0.6 eV, µΩ·cm": 163, "the same for each spin alone, along the starting moments and against them, as a mean over the cells with spin, µΩ·cm": [320, 330], "the same for the perfect crystal, which should give zero, µΩ·cm": 0.2, "states at the Fermi level, per eV and atom": 0.53, "the perfect crystal's states there": 0.81, "energy over the perfect crystal, eV per atom": 0.127, "mean and largest size of an atom's moment, μB": [0.03, 1.25], "each cell's net moment and the sum of its atoms' moments' sizes, μB": [[7.2, 7.7], [8.3, 9.0], [3.7, 4.1]]}, "r²SCAN": {"the residual resistivity, in µΩ·cm": 173, "the same from each cell alone, µΩ·cm": [188, 181, 152], "the same from η of 0.2 to 0.6 eV, µΩ·cm": 174, "the same for each spin alone, along the starting moments and against them, as a mean over the cells with spin, µΩ·cm": [350, 340], "the same for the perfect crystal, which should give zero, µΩ·cm": 0.2, "states at the Fermi level, per eV and atom": 0.42, "the perfect crystal's states there": 0.78, "energy over the perfect crystal, eV per atom": 0.126, "mean and largest size of an atom's moment, μB": [0.08, 1.54], "each cell's net moment and the sum of its atoms' moments' sizes, μB": [[16.7, 17.4], [17.0, 18.9], [8.1, 12.1]]}, "LDA": {"the residual resistivity, in µΩ·cm": 160, "the same from each cell alone, µΩ·cm": [166, 165, 148], "the same from η of 0.2 to 0.6 eV, µΩ·cm": 160, "the same for each spin alone, along the starting moments and against them, as a mean over the cells with spin, µΩ·cm": [320, 320], "the same for the perfect crystal, which should give zero, µΩ·cm": 0.2, "states at the Fermi level, per eV and atom": 0.56, "the perfect crystal's states there": 0.81, "energy over the perfect crystal, eV per atom": 0.132, "mean and largest size of an atom's moment, μB": [0.02, 1.1], "each cell's net moment and the sum of its atoms' moments' sizes, μB": [[3.5, 3.8], [4.7, 5.2], [2.3, 2.4]]}}, "the methods' range, as % of their mean": 8, "the relaxed cells, in PBEsol": {"density, g/cm³": 7.91, "the perfect crystal's density, g/cm³": 8.06, "swelling over the perfect crystal with as many sites, % by volume (unsure by 0.5 points or more)": 1.9, "the largest principal strain of any cell against the perfect crystal, at equal volumes, % (unsure by up to 2 points)": 0.4, "rms move of the atoms from their sites, Å": 0.13, "shortest and typical distance from an atom of the first element to the nearest of the second, Å": {"Al–Al": [2.56, 2.7], "Al–Ru": [2.44, 2.53], "Ru–Ru": [2.44, 2.64]}}, "the first cell": {"vectors, Å": [[-0.008, -11.979, 5.976], [2.998, -5.993, -11.964], [15.021, 3.007, 2.993]], "atoms, Å": [["Al", 4.32, -10.48, -7.35], ["Al", 4.48, -16.61, -4.58], ["Al", 4.49, -13.37, -4.58], ["Al", 4.46, -13.28, -1.45], ["Al", 4.48, -10.42, -4.49], ["Al", 4.51, -10.43, -1.47], ["Al", 4.49, -10.43, 1.35], ["Al", 2.9, -11.96, 2.92], ["Al", 4.53, -10.45, 4.57], ["Al", 4.41, -7.44, -7.39], ["Al", 4.51, -7.49, -4.51], ["Al", 4.55, -7.47, -1.54], ["Al", 4.53, -7.48, 4.73], ["Al", 4.42, -4.69, -7.39], ["Al", 4.48, -4.49, -4.51], ["Al", 4.48, -4.5, -1.55], ["Al", 2.96, -6.06, 3.21], ["Al", 7.65, -10.48, -7.33], ["Al", 4.52, -13.57, 1.32], ["Al", 4.52, -1.58, -1.4], ["Al", 4.56, -1.43, 1.4], ["Al", 7.59, -16.59, -4.56], ["Al", 5.96, -15.06, -2.96], ["Al", 7.57, -13.36, -1.49], ["Al", 7.51, -10.41, -4.48], ["Al", 7.53, -10.41, -1.48], ["Al", 7.62, -10.39, 1.35], ["Al", 6.22, -12.16, 2.9], ["Al", 7.6, -10.43, 4.54], ["Al", 6.08, -8.94, -8.9], ["Al", 7.61, -7.38, -7.36], ["Al", 7.49, -7.45, -4.49], ["Al", 7.44, -7.5, -1.57], ["Al", 7.53, -7.41, 1.51], ["Al", 5.9, -8.8, 2.93], ["Al", 10.5, -13.48, -4.46], ["Al", 7.61, -4.59, -7.43], ["Al", 7.42, -4.43, -1.59], ["Al", 7.39, -4.43, 1.6], ["Al", 10.5, -10.46, -7.43], ["Al", 7.6, -1.64, -1.37], ["Al", 7.46, -1.58, 1.54], ["Al", 10.51, -7.52, -7.49], ["Al", 10.49, -4.49, -10.41], ["Al", 10.55, -13.4, -1.55], ["Al", 10.51, -10.47, -4.45], ["Al", 10.51, -10.45, 1.46], ["Al", 10.52, -7.46, -4.47], ["Al", 10.61, -7.53, -1.59], ["Al", 10.58, -7.52, 1.61], ["Al", 10.52, -7.47, 4.5], ["Al", 13.53, -13.49, -4.49], ["Al", 10.55, -4.56, -7.55], ["Al", 10.51, -4.49, -4.45], ["Al", 10.59, -4.43, -1.56], ["Al", 9.06, -5.93, -0.02], ["Al", 10.63, -4.38, 1.61], ["Al", 10.53, -4.49, 4.52], ["Al", 10.49, -1.46, -4.47], ["Al", 10.37, -1.64, 1.45], ["Al", 13.39, -7.61, -7.36], ["Al", 10.41, 1.6, 1.51], ["Al", 13.43, -13.55, -1.54], ["Al", 13.47, -10.58, -4.56], ["Al", 13.33, -10.46, -1.51], ["Al", 13.45, -10.35, 1.51], ["Al", 13.59, -10.41, 4.36], ["Al", 13.48, -7.36, -4.57], ["Al", 13.44, -7.39, -1.43], ["Al", 13.5, -7.45, 1.5], ["Al", 13.48, -7.5, 4.47], ["Al", 13.49, -7.5, 7.5], ["Al", 13.38, -4.39, -7.38], ["Al", 13.41, -4.57, -4.57], ["Al", 13.41, -4.55, -1.43], ["Al", 13.5, -4.45, 1.5], ["Al", 13.5, -4.46, 4.49], ["Al", 16.56, -10.56, -4.53], ["Al", 13.37, -1.57, -4.5], ["Al", 13.52, -1.49, -1.57], ["Al", 13.59, -1.66, 1.43], ["Al", 13.55, -1.62, 4.64], ["Al", 12.11, 0.06, -0.02], ["Al", 13.56, 1.67, 1.5], ["Al", 11.88, -0.03, 3.13], ["Al", 16.51, -4.35, -7.38], ["Al", 16.7, -10.57, -1.39], ["Al", 14.89, -11.95, 0.03], ["Al", 16.61, -10.4, 1.5], ["Al", 1.38, -13.56, 1.37], ["Al", 16.55, -7.38, -4.55], ["Al", 15.03, -9.01, -2.98], ["Al", 16.55, -7.39, -1.4], ["Al", 1.49, -10.48, -1.54], ["Al", 1.41, -10.43, 4.51], ["Al", 16.59, -4.59, -4.59], ["Al", 16.58, -4.59, -1.39], ["Al", 1.43, -7.51, -1.57], ["Al", 1.46, -7.54, 1.45], ["Al", 16.69, -1.43, -4.59], ["Al", 15.09, -3.06, -3.03], ["Al", 1.55, -4.37, -4.45], ["Al", 1.53, -4.51, -1.67], ["Al", 1.59, -4.6, 1.51], ["Al", 1.43, -1.5, -1.53], ["Al", 15.08, -0.05, 3.03], ["Ru", 0.11, -6.03, 3.02], ["Ru", 0.01, -0.07, 0.03], ["Ru", 3.0, -15.01, -5.97], ["Ru", 3.31, -15.0, -2.99], ["Ru", 2.83, -11.98, -5.98], ["Ru", 3.04, -11.96, -2.99], ["Ru", 2.98, -11.93, 0.08], ["Ru", 3.09, -8.99, -9.09], ["Ru", 2.94, -8.98, -5.97], ["Ru", 3.04, -8.98, -2.94], ["Ru", 3.0, -8.92, -0.01], ["Ru", 4.35, -7.27, 1.51], ["Ru", 3.1, -8.99, 3.03], ["Ru", 3.04, -6.02, -8.99], ["Ru", 2.82, -6.01, -5.95], ["Ru", 3.01, -5.98, -3.03], ["Ru", 2.96, -6.02, -0.14], ["Ru", 4.29, -4.68, 1.57], ["Ru", 3.01, -2.99, -6.03], ["Ru", 3.0, -2.83, -3.0], ["Ru", 2.95, -3.02, -0.01], ["Ru", 3.01, 0.01, -0.18], ["Ru", 6.03, -15.02, -5.9], ["Ru", 7.4, -13.51, -4.35], ["Ru", 5.98, -11.93, -6.04], ["Ru", 6.03, -11.94, -3.02], ["Ru", 6.05, -11.97, 0.06], ["Ru", 5.99, -8.97, -6.13], ["Ru", 6.01, -8.98, -3.0], ["Ru", 6.0, -8.89, 0.11], ["Ru", 7.51, -7.5, 4.48], ["Ru", 6.04, -8.99, 5.97], ["Ru", 6.02, -6.01, -9.0], ["Ru", 6.02, -5.96, -5.97], ["Ru", 7.51, -4.29, -4.53], ["Ru", 6.02, -5.92, -3.03], ["Ru", 6.0, -5.96, 0.03], ["Ru", 6.0, -6.02, 3.05], ["Ru", 5.97, -3.01, -6.23], ["Ru", 7.54, -1.73, -4.63], ["Ru", 5.96, -2.9, -2.99], ["Ru", 5.94, -3.08, 0.02], ["Ru", 5.85, -3.0, 3.0], ["Ru", 6.07, -0.01, -0.13], ["Ru", 8.94, -14.96, -3.0], ["Ru", 9.0, -12.0, -5.88], ["Ru", 9.01, -11.93, -2.99], ["Ru", 10.51, -10.42, -1.51], ["Ru", 9.04, -11.96, 0.0], ["Ru", 8.87, -12.0, 2.95], ["Ru", 10.48, -10.67, 4.49], ["Ru", 9.03, -8.94, -5.93], ["Ru", 9.03, -8.94, -2.97], ["Ru", 9.03, -8.81, 0.01], ["Ru", 9.0, -9.0, 3.02], ["Ru", 9.02, -8.99, 5.98], ["Ru", 9.02, -6.01, -8.99], ["Ru", 9.04, -5.94, -5.92], ["Ru", 8.98, -5.94, -2.93], ["Ru", 9.01, -5.97, 2.93], ["Ru", 9.09, -2.98, -6.09], ["Ru", 9.04, -2.94, -2.95], ["Ru", 10.54, -1.29, -1.44], ["Ru", 9.0, -3.16, 0.0], ["Ru", 8.99, -3.04, 3.02], ["Ru", 8.95, -0.01, 0.07], ["Ru", 11.97, -14.96, -3.0], ["Ru", 11.95, -12.04, -6.01], ["Ru", 12.02, -11.95, -3.02], ["Ru", 12.07, -11.96, 0.01], ["Ru", 12.04, -11.96, 2.94], ["Ru", 12.0, -9.03, -5.92], ["Ru", 12.15, -8.95, -3.04], ["Ru", 12.0, -8.94, 0.01], ["Ru", 11.97, -9.02, 3.04], ["Ru", 11.98, -9.09, 5.98], ["Ru", 12.13, -6.02, -9.01], ["Ru", 11.95, -6.0, -6.02], ["Ru", 12.01, -5.97, -2.99], ["Ru", 11.87, -5.96, 0.04], ["Ru", 12.02, -5.95, 3.02], ["Ru", 12.03, -6.01, 6.02], ["Ru", 11.92, -2.97, -5.95], ["Ru", 12.02, -2.96, -2.97], ["Ru", 11.98, -2.91, -0.02], ["Ru", 12.04, -2.82, 3.03], ["Ru", 15.0, -15.03, -2.95], ["Ru", 16.47, -13.36, -1.38], ["Ru", 15.01, -11.93, -2.9], ["Ru", 15.0, -12.05, 2.78], ["Ru", 15.02, -8.98, -5.84], ["Ru", 15.02, -9.1, -0.13], ["Ru", 15.03, -8.95, 2.93], ["Ru", 1.48, -10.41, 1.46], ["Ru", 15.06, -8.96, 5.93], ["Ru", 15.01, -5.97, -6.11], ["Ru", 14.99, -5.92, -3.01], ["Ru", 14.97, -6.0, 0.0], ["Ru", 15.01, -5.98, 2.99], ["Ru", 15.01, -6.0, 5.97], ["Ru", 4.47, -13.55, -7.42], ["Ru", 15.0, -2.96, -5.85], ["Ru", 15.01, -2.99, -0.17], ["Ru", 15.07, -2.89, 2.98], ["Ru", 14.87, 0.03, 0.03], ["Ru", 4.61, -7.58, -10.51]]}, "run_times": ["relaxations with the learned potential PET-MAD, and not DFT, 4 runs (212 atoms): 30 to 37 s each on 4 vCPUs (AMD EPYC).", "PBEsol relaxation, in VASP, 10 runs (212 atoms): 563 to 18,531 s each on 32 vCPUs (AMD EPYC, Intel Xeon).", "r²SCAN single point with optical matrix elements, in VASP, 6 runs (212 atoms): 1,900 to 20,502 s each on 32 vCPUs (AMD EPYC, Intel Xeon).", "PBEsol single point with optical matrix elements, in VASP, 6 runs (212 atoms): 965 to 10,269 s each on 32 vCPUs (AMD EPYC, Intel Xeon).", "LDA single point with optical matrix elements, in VASP, 6 runs (212 atoms): 1,950 to 4,939 s each on 32 vCPUs (AMD EPYC, Intel Xeon)."]}